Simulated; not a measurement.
{"formula": "Li6CuB4O10", "space_group": "P-1", "property": "magnetic ordering temperature, exchange couplings and magnons", "method": {"name": "r²SCAN+U (U = 3 eV on Cu) fit to collinear orders' energies, with a classical Monte Carlo", "program": "The DFT code and UppASD 6.0.2", "known_error": "Our tests had too few crystals with such spins to give its error."}, "notes": ["These values belong to the calculated collinear order, which may well not be the real one, and another order would have others.", "The couplings are from the energies of collinear orders, with the relaxed crystal held. 14 runs were made, in cells of up to 42 atoms. The k-meshes have 24 to 36 points.", "Without a U, this fit gave KCuF₃ five times its measured temperature, so with spins on Cu its temperatures may be far too high.", "The model leaves out anisotropy, which can hold a collinear order against a small gain.", "The Curie–Weiss temperature is much rougher than an ordering temperature, and can have the wrong sign where couplings compete.", "A coupling's neighbours are the number of such pairs that an atom of its first site has, on average.", "With the same couplings, quantum spins S would have mean-field and Curie–Weiss temperatures (S + 1)/S times as large as these classical ones.", "With a U the couplings and magnons may still be too strong. Classical spins order too low, which can hide that in the temperature.", "The remaining notes are on the crystal's structure and ground state.", "In our tests on ten oxides and oxychlorides of divalent Cu, the gap in r²SCAN with a U missed measured ones by 0.4 eV on average, and was from 1.0 too narrow to 0.4 too wide.", "r²SCAN+U can choose the wrong magnetic order, or give one to a crystal that really has none."], "caution": "Some of these results are doubtful; see the notes after them.", "structure": {"cell": {"a": 3.283, "b": 6.672, "c": 9.247, "alpha": 78.71, "beta": 90.09, "gamma": 86.66}, "sites": [["Li", "2i", 0.0281, 0.4792, 0.3554], ["Li", "2i", 0.4334, 0.7905, 0.5311], ["Li", "2i", 0.4811, 0.6531, 0.1252], ["Cu", "1a", 0, 0, 0], ["B", "2i", 0.1254, 0.1491, 0.6849], ["B", "2i", 0.3827, 0.7791, 0.7888], ["O", "2i", 0.0282, 0.2024, 0.8156], ["O", "2i", 0.0548, 0.2808, 0.5544], ["O", "2i", 0.3259, 0.9599, 0.6758], ["O", "2i", 0.3412, 0.7895, 0.9314], ["O", "2i", 0.4725, 0.6078, 0.733]], "relaxed_in": "r²SCAN+U (U = 3 eV on Cu)", "starting_structure": "a calculated one from the Materials Project"}, "values": {"curie_temperature_K": null, "mean_field_temperature_K": null, "curie_weiss_temperature_K": -1.6, "model_keeps_the_order": false, "magnon_bandwidth_meV": null, "mean_spins_with_what_they_induce_μB": {"Cu": 1.0}, "chief_couplings": [{"pair": "Cu–Cu", "distance_Å": 3.28, "neighbours": 2, "J_meV": -0.18}, {"pair": "Cu–Cu", "distance_Å": 7.26, "neighbours": 2, "J_meV": -0.02}, {"pair": "Cu–Cu", "distance_Å": 9.25, "neighbours": 2, "J_meV": -0.01}]}, "ground_state": {"method": "r²SCAN+U", "program": "dft", "energy_above_hull_meV_per_atom": 6, "magnetic_order": "ferromagnetic", "kind_of_order_is_decided_in_this_method": false}, "notes_on_the_results": {"notes": ["They are fitted to E = −Σ J e·e over pairs of unit vectors, so a positive J favours parallel spins. There are 4 couplings, out to 9.2 Å, which take in those of longer bonds. Of the couplings, 1 is too small to tell from none, and taken as none. The fit has no separate term for one bond within that reach. The fit misses the energies by 0.01 meV per spin, where those energies span 0.42 meV per spin. One of the orders lies 0.41 meV per spin below the calculated order.", "All of one atom's couplings add up to: Cu −0.42 meV.", "Cooled in UppASD, the model ends in another collinear order, 0.42 meV per spin below this order. In that state the Cu–Cu pairs at 3.28 Å that are parallel in this order have a mean cosine of −1.00, and the Cu–Cu pairs at 7.26 Å that are parallel in this order have a mean cosine of −1.00.", "In a classical Monte Carlo (UppASD) the cooled state orders at 0.76 K, against 1.6 K in mean field. Since that state isn't the collinear order that was calculated, neither of its temperatures is given as a value.", "The remaining notes are on the crystal's structure and ground state.", "The magnetic order is undecided, since the lowest states are too close to rank with confidence.", "The gap depends on the order: in r²SCAN+U and on the same k-points, another state, with opposed spins and no net moment, has a gap that is 0.06 eV wider."]}, "run_times": {"this_property": ["r²SCAN+U single point, 14 runs (42 atoms, spin-polarised): from 11 s (24 k-points) to 23 s (36 k-points) on 16 vCPUs (AMD EPYC), summing to 3.4 min.", "UppASD, classical Heisenberg Monte Carlo temperature scan with the model's ground state (1 spin and 3 couplings per cell, supercells of some thousands of spins): 27 s on 16 vCPUs (AMD EPYC).", "Together these used 62 vCPU-minutes."]}}